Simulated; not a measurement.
{"material": "AlN with Mg on 16.7% of the cation sites and Ta on 8.33% of the cation sites, as a (0001) film at +3% biaxial strain", "series": ["AlN with 8 Mg on cation sites and 4 Ta on cation sites, in a cell of 48 formula units, as a film: the strain changes", "AlN with 2n Mg on cation sites and n Ta on cation sites, in a cell of 48 formula units, as a film at +3% strain: the number n changes"], "method": "Plane-wave PAW DFT in our DFT code, with static nuclei, in a neutral periodic cell of 48 formula units, Al36Mg8Ta4N48. Structures were searched with the learned potential PET-MAD, which also proposed the steps, and relaxed on r²SCAN+rVV10's forces at the k-point (¼, ¼, ¼). Values in r²SCAN, PBEsol and LDA are each relaxed again in that functional, on its own lattice, and HSE06's are single points on the r²SCAN+rVV10 structures. Energies, gaps and charges are taken on four k-points that include Γ, after a search for lower electronic states, which also tries spin in the main method, and in the others if the gap is narrow. A gap is between the last filled and the first empty level there, a defect's included. The smooth cutoff is centred at 570 eV, or 510 eV in HSE06. The film is a bulk cell with no surfaces, whose plane is held at this strain from the same composition's stress-free wurtzite phase (positive is tensile). Its height is free. The cations are in one fixed quasi-random arrangement. Coordinations are Hoppe's effective ones, with their weighted bond lengths. The dopants' and vacancies' sites aren't searched again in the reversed state, so it can differ in energy. Uniform reversal is a climbing elastic band on which the columns of atoms along c are held in step. The atoms are otherwise free. A barrier is its top over the starting state. That top wasn't tested for a second unstable direction, so a lower way may lie beside it. The polarisation is half the charge that a reversal moves along c, by Berry phases. Those phases, and the images' and the reversed state's energies, are at (¼, ¼, ¼). The steepest slope is the field along c at which the band's own path would run downhill throughout. Nothing is relaxed in a field, so it only estimates the intrinsic coercive field. Real films switch by nuclei and moving walls, at lower fields. The free path holds no atoms, and its barrier depends on the cell's size. It was searched with PET-MAD, on which its way between the saddles rests. The other methods have only the saddle that is highest in the main one.", "known_errors": ["The checks against measurements give mean differences, for r²SCAN+rVV10 unless another method is named. Our marks were set beforehand. A value's is in brackets, and changes between compositions or stresses have to be within 50% of their size, with 80% going the right way.", "The polarisation, against the remanent one of AlScN, AlBN, AlYN, AlGdN, GaScN and ZnMgO films: 7% off on 15 values (mark 10%); the changes are 37% off; 6 of 6 go the right way. This met our marks.", "The steepest slope of a uniform reversal's energy against its polarisation, in stress-free cells, against alloy films' coercive fields: 4.0 times as large on 9 values (mark 50%). This missed our marks. In clamped AlScN it's 6 times. Films switch by nuclei and moving walls.", "That slope's relative changes, against those of coercive fields: the changes are 39% off; 12 of 14 go the right way. This met our marks.", "Barriers have no measured values. Other dopants weren't checked, nor the effects of vacancies.", "VASP's r²SCAN+rVV10 differs by 1% on 6 barriers (of 228 meV per formula unit on average).", "In undoped crystals, on 24 barriers (of 409 meV per formula unit on average), the differences from the RPA are 3% for r²SCAN+rVV10, 4% for r²SCAN, 8% for PBEsol, 4% for LDA and 2% for HSE06.", "The free path is searched twice, the second time harder, and the lower sound one is kept. ", "Our DFT code warns that the Berry phases' mesh is coarse, but 2×2×4 k-points changed 7 polarisations by 0.2% at most.", "Another quasi-random arrangement of the dopants changed 12 uniform barriers by 4% on average, and 19 meV per formula unit at most."], "starting_state": {"r²SCAN+rVV10": {"a_A": 3.275, "c_A": 4.886, "c_over_a": 1.492, "mean_u": 0.3968, "least_and_most_buckling_of_a_column_A": [0.29, 0.6], "volume_per_cation_site_A3": 22.7, "by_element": {"Al": {"coordination": 3.9, "bond_A": 1.917, "bader_charge_e": 2.49}, "Mg": {"coordination": 4.0, "bond_A": 2.082, "bader_charge_e": 1.7}, "Ta": {"coordination": 3.9, "bond_A": 1.96, "bader_charge_e": 2.52}, "N": {"coordination": 3.8, "bond_A": 1.941, "bader_charge_e": -2.36}}, "mean_stress_in_the_plane_GPa": 10.0}, "gap_eV": {"r²SCAN+rVV10": 2.46, "HSE06": 3.29}}, "uniform_reversal": {"by the layered hexagonal structure": {"motion": "Each buckled layer flattens, and buckles the other way.", "barrier_meV_per_formula_unit": {"r²SCAN+rVV10": 120.7, "r²SCAN": 130.7, "PBEsol": 94.9, "LDA": 87.5, "HSE06": 124.4}, "polarisation_uC_per_cm2": {"r²SCAN+rVV10": 110.8, "r²SCAN": 111.4, "PBEsol": 108.3, "LDA": 109.0}, "steepest_slope_as_a_field_there_and_back_MV_per_cm": {"r²SCAN+rVV10": [14.9, 13.4], "r²SCAN": [15.8, 14.4], "PBEsol": [12.1, 10.7], "LDA": [11.7, 10.3]}, "reversed_state's_energy_meV_per_formula_unit": {"r²SCAN+rVV10": 6.1, "r²SCAN": 6.1, "PBEsol": 5.8, "LDA": 5.7}, "r²SCAN+rVV10": {"anions'_mean_travel_against_the_cations_A": 1.009, "effective_charge_of_an_anion_over_that_travel_e": -3.11, "images": {"charge_switched_uC_per_cm2": [0.0, 8.4, 18.9, 31.9, 50.2, 75.2, 108.9, 144.1, 170.4, 189.1, 202.4, 213.0, 221.6], "energy_meV_per_formula_unit": [0.0, 8.0, 28.3, 55.4, 86.1, 110.9, 120.2, 110.2, 85.5, 56.9, 32.0, 13.4, 6.1], "largest_force_left_eV_per_A": 0.04}}, "top": {"r²SCAN+rVV10": {"a_A": 3.275, "c_A": 4.294, "c_over_a": 1.311, "mean_u": 0.4985, "least_and_most_buckling_of_a_column_A": [0.0, 0.01], "volume_per_cation_site_A3": 19.94, "by_element": {"Al": {"coordination": 4.2, "bond_A": 1.909, "bader_charge_e": 2.52}, "Mg": {"coordination": 4.6, "bond_A": 2.037, "bader_charge_e": 1.7}, "Ta": {"coordination": 4.5, "bond_A": 1.98, "bader_charge_e": 2.55}, "N": {"coordination": 4.2, "bond_A": 1.933, "bader_charge_e": -2.39}}, "mean_stress_in_the_plane_GPa": -12.6}, "gap_eV": {"r²SCAN+rVV10": 0.93, "HSE06": 1.66}}}}, "lowest_free_path_found": {"search": "PET-MAD relaxed 10 paths, towards 1 reversed state. The one that was kept, by its r²SCAN+rVV10 top, began as the route by the layered hexagonal structure, taken by single columns. It has 16 high summits in PET-MAD, of which r²SCAN+rVV10 refined 1.", "barrier_meV_per_formula_unit": {"r²SCAN+rVV10": 66.9, "r²SCAN": 65.6, "PBEsol": 62.3, "LDA": 63.7, "HSE06": 65.7}, "r²SCAN+rVV10": {"barrier_eV_per_cell": 3.21, "barrier_over_the_lowest_uniform_one": 0.55, "columns_at_the_top": {"under a fifth of the way": 12, "on their way": 1, "over four fifths of the way": 11}}, "top": {"r²SCAN+rVV10": {"a_A": 3.275, "c_A": 4.872, "c_over_a": 1.487, "mean_u": 0.4949, "least_and_most_buckling_of_a_column_A": [-0.56, 0.58], "volume_per_cation_site_A3": 22.63, "by_element": {"Al": {"coordination": 3.9, "bond_A": 1.91, "bader_charge_e": 2.5}, "Mg": {"coordination": 4.0, "bond_A": 2.081, "bader_charge_e": 1.7}, "Ta": {"coordination": 4.0, "bond_A": 1.954, "bader_charge_e": 2.52}, "N": {"coordination": 3.8, "bond_A": 1.933, "bader_charge_e": -2.37}}, "mean_stress_in_the_plane_GPa": 7.3}, "gap_eV": {"r²SCAN+rVV10": 2.43, "HSE06": 3.23}}}, "changes": {"from": "AlN with Mg on 16.7% of the cation sites and Ta on 8.33% of the cation sites, as a (0001) film at 0% biaxial strain", "the barrier to uniform reversal by the layered hexagonal structure, in meV per formula unit": {"r²SCAN+rVV10": -196.3, "r²SCAN": -194.0, "PBEsol": -187.7, "LDA": -194.4, "HSE06": -193.6, "methods_agree_on_the_sign": "yes"}, "the barrier on the lowest free path found, in meV per formula unit": {"r²SCAN+rVV10": -15.0, "r²SCAN": -13.2, "PBEsol": -17.2, "LDA": -18.5, "HSE06": -13.6, "methods_agree_on_the_sign": "yes"}, "the polarisation that reverses by the layered hexagonal structure, in μC/cm²": {"r²SCAN+rVV10": -16.5, "r²SCAN": -15.8, "PBEsol": -17.8, "LDA": -18.8, "methods_agree_on_the_sign": "yes"}}, "r²SCAN+rVV10_structure_at_the_top_by_the_layered_hexagonal_structure": {"cell_A": [[9.826, 0.0, 0.0], [0.0, 11.346, 0.0], [0.0, 0.0, 8.588]], "fractional_positions": {"Al": "0.9985 0.0048 0.9747; 0.1592 0.2525 0.9832; 0.9968 0.1651 0.2268; 0.1603 0.4132 0.2341; 0.9983 0.0005 0.4744; 0.1600 0.2489 0.4653; 0.9930 0.1681 0.7219; 0.1543 0.4150 0.7148; 0.9973 0.4969 0.9798; 0.0003 0.6642 0.2169; 0.1653 0.9252 0.2148; 0.9951 0.5000 0.4691; 0.1555 0.7557 0.4756; 0.9948 0.6612 0.7321; 0.1607 0.9218 0.7345; 0.3323 0.1676 0.2212; 0.5034 0.4098 0.2262; 0.5063 0.2468 0.4669; 0.3322 0.4904 0.9740; 0.5056 0.7515 0.9642; 0.5011 0.9267 0.2194; 0.5065 0.7570 0.4855; 0.5069 0.9221 0.7298; 0.8344 0.2514 0.9814; 0.6687 0.1629 0.2125; 0.6707 0.0007 0.4744; 0.8301 0.2486 0.4679; 0.6743 0.1637 0.7364; 0.8368 0.4140 0.7236; 0.6693 0.4980 0.9583; 0.8384 0.7532 0.9626; 0.8362 0.9218 0.2198; 0.6705 0.4958 0.4909; 0.8401 0.7556 0.4870; 0.6755 0.6671 0.7238; 0.8353 0.9212 0.7297", "Mg": "0.1573 0.7538 0.9740; 0.3333 0.9993 0.9794; 0.5039 0.2524 0.9806; 0.3325 0.9977 0.4684; 0.5046 0.4130 0.7236; 0.3343 0.4876 0.4763; 0.6711 0.9983 0.9747; 0.8351 0.4129 0.2255", "Ta": "0.3316 0.1665 0.7273; 0.3297 0.6647 0.2260; 0.3294 0.6650 0.7243; 0.6729 0.6673 0.2256", "N": "0.0003 0.0022 0.2247; 0.1635 0.2491 0.2245; 0.9982 0.1654 0.4740; 0.1536 0.4120 0.4728; 0.9976 0.0042 0.7228; 0.1562 0.2533 0.7222; 0.9983 0.1695 0.9730; 0.1643 0.4170 0.9743; 0.0081 0.5053 0.2241; 0.1629 0.7527 0.2274; 0.9985 0.6663 0.4744; 0.1548 0.9129 0.4767; 0.9981 0.5008 0.7231; 0.1596 0.7496 0.7207; 0.9892 0.6597 0.9728; 0.1560 0.9224 0.9706; 0.3333 0.0022 0.2245; 0.4999 0.2453 0.2297; 0.3296 0.1786 0.4769; 0.5136 0.4123 0.4641; 0.3342 0.9947 0.7227; 0.5057 0.2387 0.7171; 0.3216 0.1755 0.9685; 0.5019 0.4285 0.9841; 0.3298 0.4952 0.2222; 0.4991 0.7554 0.2251; 0.3344 0.6762 0.4744; 0.5110 0.9128 0.4771; 0.3198 0.4986 0.7275; 0.5077 0.7478 0.7232; 0.3417 0.6622 0.9743; 0.5015 0.9063 0.9706; 0.6689 0.9974 0.2308; 0.8335 0.2407 0.2274; 0.6685 0.1642 0.4743; 0.8330 0.4169 0.4799; 0.6717 0.9991 0.7171; 0.8335 0.2513 0.7199; 0.6774 0.1701 0.9731; 0.8331 0.4166 0.9677; 0.6612 0.5041 0.2232; 0.8424 0.7523 0.2259; 0.6694 0.6688 0.4742; 0.8361 0.9159 0.4720; 0.6771 0.5076 0.7248; 0.8351 0.7525 0.7225; 0.6701 0.6693 0.9748; 0.8453 0.9111 0.9758"}}, "run_times": ["one route's r²SCAN+rVV10 relaxations and elastic bands in our DFT code, with starts and steps from PET-MAD (96 atoms): 687 s on 8 vCPUs (Intel Xeon).", "a search for paths with PET-MAD, and its r²SCAN+rVV10 saddles in our DFT code, 2 runs (96 atoms): 2,166 to 4,032 s each on 16 vCPUs (Intel Xeon).", "r²SCAN+rVV10 single points in our DFT code, with a search for lower electronic states and Bader charges (96 atoms): 432 s on 8 vCPUs (AMD EPYC).", "the phases, bands and saddle relaxed again in r²SCAN, in our DFT code, with steps from PET-MAD (96 atoms): 963 s on 8 vCPUs (Intel Xeon).", "r²SCAN single points in our DFT code, with a search for lower electronic states (96 atoms): 248 s on 8 vCPUs (AMD EPYC 9755).", "the phases, bands and saddle relaxed again in PBEsol, in our DFT code, with steps from PET-MAD (96 atoms): 457 s on 8 vCPUs (AMD EPYC).", "PBEsol single points in our DFT code, with a search for lower electronic states (96 atoms): 363 s on 8 vCPUs (AMD EPYC).", "the phases, bands and saddle relaxed again in LDA, in our DFT code, with steps from PET-MAD (96 atoms): 589 s on 8 vCPUs (Intel Xeon).", "LDA single points in our DFT code, with a search for lower electronic states (96 atoms): 300 s on 8 vCPUs (Intel Xeon).", "HSE06 single points in our DFT code, with a search for lower electronic states (96 atoms): 57 s on one H100.", "r²SCAN+rVV10 single points in our DFT code, with a search for lower electronic states and Berry phases (96 atoms): 818 s on 8 vCPUs (Intel Xeon).", "r²SCAN single points in our DFT code, with a search for lower electronic states and Berry phases (96 atoms): 649 s on 8 vCPUs (Intel Xeon).", "PBEsol single points in our DFT code, with a search for lower electronic states and Berry phases (96 atoms): 287 s on 8 vCPUs (Intel Xeon).", "LDA single points in our DFT code, with a search for lower electronic states and Berry phases (96 atoms): 277 s on 8 vCPUs (Intel Xeon)."]}